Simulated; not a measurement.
{"formula": "Ga7AlAs8", "space_group": "F-43m", "property": "point defect", "of": {"defect": "C on As's site", "site": ["As", "16e", 0.3751, 0.3751, 0.3751]}, "method": {"name": "r²SCAN supercell at one k-point, searched from several starting structures in PBEsol, corrected for its size, and set against HSE06's band edges, with the energies of the states that are stable or nearly so from a larger supercell of 128 atoms", "program": "VASP 6.6.1, with our DFT code for the band edges and the permittivity, and pydefect 0.10.1 for the correction", "known_error": "Twenty-four acceptors' levels were 0.26 eV from measured ones on average, and mostly too deep; formation energies were 0.5 eV off for Schottky and Frenkel pairs, nearly all in halides, and a like calculation of neutral oxygen vacancies was 0.8 eV off; those tests had no larger supercell, with which 21 acceptors' error fell from 0.22 to 0.16 eV."}, "notes": ["Only the nearest neighbours are listed, so longer bonds may be left out. An element's sites are numbered in the order in which the structure lists them."], "caution": "Some of these results are doubtful; see the notes after them.", "values": {"host_band_gap_eV": 1.46, "stable_charges": [0, -1], "transition_levels": [{"charges": "0/-1", "above_valence_band_eV": 0.04, "below_conduction_band_eV": 1.43, "kind": "shallow acceptor"}], "formation_energy_with_fermi_level_at_valence_band_top_eV": {"0": 2.08, "-1": 2.11}, "formation_energy_with_fermi_level_in_mid_gap_eV": 1.38, "growth_for_these_energies": {"favours_the_defect": "most", "chemical_potentials_from_elements_at_0_K_eV": {"C": 0.0, "As": -0.87}, "in_equilibrium_with": ["elemental C", "solid GaAs from the Materials Project", "solid Al₄C₃ from the Materials Project"]}}, "structure": {"cell": {"a": 11.337}, "sites": [["Ga", "4a", 0, 0, 0], ["Ga", "24g", 0.0002, 0.25, 0.25], ["Al", "4b", 0.5, 0.5, 0.5], ["As", "16e", 0.3751, 0.3751, 0.3751], ["As", "16e", 0.875, 0.875, 0.875]], "relaxed_in": "r²SCAN", "starting_structure": "an ordered model of a disordered alloy, made by putting other elements into a structure from the Materials Project or the Crystallography Open Database and relaxing it with the learned potential PET-OMat"}, "ground_state": {"method": "r²SCAN", "program": "our DFT code", "energy_above_hull_meV_per_atom": 1, "magnetic_order": "none"}, "notes_on_the_results": {"notes": ["Charges from +1 to −1 were calculated, in a supercell of 64 atoms whose images lie 11.3 Å apart. There, at one mean-value k-point, away from Γ, VASP relaxed 23 defect structures with PBEsol, and then, with r²SCAN, the best at each charge that the defect held. A relaxation stops, often at its first step in the second functional, once it is predicted to gain under 4 meV more in the first or 8 meV in the second, and that gain is counted. One that runs out of steps may have up to 50 meV left. The size correction (after Kumagai and Oba) uses a static permittivity of 13.1. Each of two sites of As had its own search through the charges. The numbers here are for the site As1, on which the defect costs least in r²SCAN, to within 0.05 eV, at a charge of −1.", "Aligned by the mean electrostatic potential, HSE06's valence-band top lies 0.17 eV below r²SCAN's, and its conduction-band bottom 0.23 eV above r²SCAN's, whose gap is 1.06 eV with the supercell's settings. Unless it is said below, a deep level stays put while those edges move, so its depth changes by that edge's shift.", "With r²SCAN, VASP also relaxed the states that are stable or nearly so in a larger supercell, of 128 atoms whose images lie 16.0 Å apart, and corrected them likewise. That changed their energies by −0.05 eV at −1. The results include those changes, while the structures and any other state's energy are the first cell's. Counting from the valence-band top, the first cell alone gave (0/−1) shallow, about 0.036 eV from the valence-band top by a hydrogen-like model.", "The level (0/−1) is shallow: no deeper state of its hole was found by a search that began in PBEsol, and a hydrogen-like model with a calculated band mass of 0.45 free-electron masses binds it by roughly 0.036 eV.", "At a charge of −1, it has 1 Al at 2.02 Å and 3 Ga at 2.05 Å, where As had 3 Ga at 2.45 Å and 1 Al at 2.45 Å.", "These energies put the crystal 1 meV per atom above its competing phases of other formulas, which is within the functional's error, so it is taken as level with them, which narrows the chemical potentials' range or fixes them.", "The levels on the other site are only for information, and are from r²SCAN's energies in the first supercell, counted from HSE06's valence-band top. On As2 it costs 0.21 eV more in mid-gap, and has (0/−1) shallow, about 0.036 eV from the valence-band top by a hydrogen-like model.", "With the Fermi level at the valence-band top, the formation energy is 4.10 eV at a charge of +1. By these runs that charge is never stable, and in a larger cell the defect may not keep it.", "The remaining notes are on the crystal's structure and ground state.", "At its size, the gap in r²SCAN is typically 20 to 40% too narrow, by our tests, and can be under half the real one."]}, "run_times": {"this_property": ["Our DFT code, r²SCAN single point (16 atoms, 3×3×3 k-mesh): 10 s on 4 vCPUs (AMD EPYC).", "Our DFT code, HSE06 single point (16 atoms, 4×4×4 k-mesh): 46 s on 16 vCPUs (AMD EPYC).", "Our DFT code, r²SCAN single point with band energies (16 atoms, 4×4×4 k-mesh, bands at 4 k-points): 15 s on 4 vCPUs (AMD EPYC).", "Our DFT code, r²SCAN DFPT Γ-point phonons, permittivity and Born charges with their ground state (16 atoms, 4×4×4 k-mesh, 7×7×7 k-mesh for the density and further k-points of its own for the field's response): 89 s on 16 vCPUs (AMD EPYC).", "pydefect, finite-size charge corrections, 21 runs: 2 s each on 4 vCPUs (AMD EPYC), summing to 42 s.", "Its runs, timed or not, include those on the perfect crystal, and any on an element, but not those behind its hull of competing phases."]}}